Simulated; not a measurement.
{"title": "Selective deposition: the packing of a layer of NMe₃ [trimethylamine] on amorphous HfO₂ with 6.7 OH per nm²", "series": [{"series": "Selective deposition: a layer of NMe₃ [trimethylamine] on each surface", "what_changes": "the surface"}, {"series": "Selective deposition: a layer of each inhibitor on amorphous HfO₂ with 6.7 OH per nm²", "what_changes": "the inhibitor"}], "layer": "a layer of whole NMe₃ molecules", "equation": "NMe₃ → NMe₃*", "notation": "A star marks what is bound to the surface.", "method": {"slab": "The slab was cut from a glass that the learned potential PET-MAD-S 1.6 quenched from the melt, and that r²SCAN+rVV10 relaxed to zero stress. Its lower part is held, and carries three split water molecules. That potential placed the water, and annealed the slab, and r²SCAN+rVV10 then chose among several forms. For this record DFT relaxed all but the 49 held atoms of the slab's 105 (Hf₂₈H₁₄O₆₃), in a periodic cell of 11.05 by 10.82 Å at 92° (1.19 nm²) that is 30 Å high.", "dft": "Plane-wave PAW DFT, with a cutoff of 540 eV (around which the plane waves fade out), the Γ point alone, Gaussian smearing of 0.01 eV and a dipole correction. Each gas is one molecule in a box, at the same cutoff. Structures were converged on r²SCAN+rVV10's own forces, nearly always to 0.04 eV/Å, and to 0.1 unless a doubt says otherwise, by our optimiser, in which a learned potential only chooses the next point. Each energy is then a single point with a search for lower electronic states, magnetic ones included. The values in HSE06-D3(BJ), optB88-vdW, rev-vdW-DF2 and ωB97M-V are such single points on r²SCAN+rVV10's structures, and not those methods' own minima or saddles.", "form": "Its form is the adsorbed molecule's, with no further reaction.", "search": "Molecules were added one at a time, from 301 starts in all, which the potential PET-MAD (PET-MAD-S 1.6, learned from r²SCAN without spin), with D3(BJ) added, relaxed and ranked. The molecules could change their sites, and evenly spaced starts were tried too. The best were also annealed from 450 K with a second learned potential. At each listed coverage DFT took a few steps from the best few of each search, and relaxed the lowest. A lower packing may exist."}, "known_errors": ["This method's transition states missed our check against measurements: r²SCAN+rVV10 put 18 of 19, mostly of small molecules on silicon and metals, lower against the gas than experiments do, and was off by 0.38 eV on average (76% of their mean size, or 3.7 decades in a rate at 250 °C), and rev-vdW-DF2 by 0.30 eV (59%). A second check judged r²SCAN+rVV10's mean errors by pass marks that we fixed beforehand. Its measurements are mostly of small molecules, and its desorptions mostly of weakly bound ones, near 200 K. The 55 free-energy barriers to desorption from metals were 22% off, mostly too high, which passes, but is no better than guessing one value for all (rev-vdW-DF2 was 30% off, mostly too low, and misses). Without Au and Ag r²SCAN+rVV10's error is 32%, which would miss. The 31 on bare oxides and graphite were 18% off, which passes (rev-vdW-DF2 was 29% off, and misses). The 20 prefactors of desorption were 1.5 decades off, mostly too high, which only just passes, but is no better than guessing one value for all. The 16 free-energy barriers to a first reaction on metals were 26% off, mostly too low, which misses (rev-vdW-DF2 was 26% off, mostly too low, and misses). The 14 free-energy barriers to a layer's decomposition on metals were 51% off, mostly too high, which misses, and is no better than guessing one value for all (rev-vdW-DF2 was 50% off, and misses). The worst was four times too high, in a perfect layer that left its fragments no free site, and 3 more layers gave no value. The 10 chances that a precursor reacts at a collision were 4.2 decades off, too high in 8, which misses, and is no better than guessing one value for all (rev-vdW-DF2 was 4.0 decades off, too high in 8, and misses). About half of those references are our estimates from the dose that saturates a face, whereas the calculation is for its best site. The 12 chances that H₂ or CH₄ reacts at a collision with a metal were 1.6 decades off, too high in 12, which passes (rev-vdW-DF2 was 1.0 decades off, too high in 10, and passes). The 43 full layers' densities were 27% off, which misses. On metals the outcome was right for 42 of 43 molecules that react on heating, and 18 of 27 that leave whole, which misses. Another 5 of its slowest cases hadn't ended. No rate was checked for a precursor of Mo, Ru or Hf, on a native oxide, or for any precursor on a layer.", "Of 30 random early layers that were searched again, twice as hard and from another seed, 28 (nine on conductors) were compared in r²SCAN+rVV10, as the other two had since been given another form. The full layer's count changed in 10 (36%), by one molecule in seven and by two in three, so its density is rough. At the same coverage the mean energy of adding moved by 0.05 eV on average (4% of its mean size), either way. The first molecule's moved by over 0.1 eV in five, and by 0.69 eV (32%) at most.", "This is one patch of 1.2 nm² of one glass, whose sites differ from each other and from other patches'.", "Every molecule takes one form, that of the first on the clean face, and counts only if it lies about as close to the face as that. Later reactions, such as further bonds to the face or cross-links, are left out, as are the barriers to adding each molecule. The cell holds a whole number of molecules, so the density comes in steps of 0.84 per nm². A real layer has disorder and gaps that so small a cell can't show.", "Energies are electronic ones, extrapolated to no smearing, with no zero-point, thermal or entropy terms and no spin–orbit coupling. They hold for this slab and coverage, and the slab's size wasn't varied for this case.", "These are calculated steps on ideal slabs, and no forecast of whether or where a film grows, even where the methods agree. A rule that we built on such steps called 22 of 50 published cases of selective deposition rightly (44%), where always saying “no selectivity” gets 25."], "doubts": ["Some of these results are doubtful; see the notes after them."], "coverages": {"about": "An energy of adding is the equation's, for each molecule that was added since the row before, and is negative where that is favourable. Heights are those of each molecule's top atom above the clean face's four highest heavy atoms. The hidden share and the widest opening (a circle's diameter) are of the molecules' van der Waals spheres, seen from straight above. The spacing is the mean distance to the nearest molecule's foot. Charges are Bader's, for each molecule's largest fragment. All but the energies are r²SCAN+rVV10's.", "in_order": [{"molecules": 0, "per_nm2": 0.0, "protons_on_the_face": {"O–H": 8}, "dipole_e_Å": 0.45, "levels_from_the_vacuum_eV": {"highest_filled": -5.68, "lowest_empty": -1.4}}, {"molecules": 1, "per_nm2": 0.8, "energy_of_adding_eV": {"r²SCAN+rVV10": -1.22, "rev-vdW-DF2": -1.0, "optB88-vdW": -1.2, "HSE06-D3(BJ)": -1.22, "ωB97M-V": -1.31}, "bonds_to_the_face": {"N–Hf": {"for_each_molecule": 1.0, "mean_Å": 2.56}}, "heights_Å": [1.7], "spacing_Å": 10.8, "hidden_share": 0.23, "widest_opening_Å": 9.1, "charge_e": 0.04, "protons_on_the_face": {"O–H": 8}, "dipole_e_Å": 0.71, "levels_from_the_vacuum_eV": {"highest_filled": -5.35, "lowest_empty": -1.02}}, {"molecules": 2, "per_nm2": 1.7, "is": "the full layer", "bonds_to_the_face": {"N–Hf": {"for_each_molecule": 1.0, "mean_Å": 2.58}}, "heights_Å": [1.6, 2.2], "spacing_Å": 5.4, "hidden_share": 0.46, "widest_opening_Å": 5.9, "charge_e": 0.03, "protons_on_the_face": {"O–H": 8}, "dipole_e_Å": 0.91, "levels_from_the_vacuum_eV": {"highest_filled": -5.06, "lowest_empty": -0.74}}, {"molecules": 3, "per_nm2": 2.5, "is": "one more than the full layer", "bonds_to_the_face": {"N–Hf": {"for_each_molecule": 0.7, "mean_Å": 2.62}}, "hydrogen_bonds": {"the face's O–H to its N": {"for_each_molecule": 0.3, "mean_Å": 1.65}}, "heights_Å": [1.9, 2.2, 3.6], "spacing_Å": 4.9, "hidden_share": 0.67, "widest_opening_Å": 4.8, "charge_e": 0.04, "protons_on_the_face": {"O–H": 8}, "dipole_e_Å": 1.01, "levels_from_the_vacuum_eV": {"highest_filled": -4.9, "lowest_empty": -0.63}}]}, "full_layer": {"criterion": "By our own criterion the layer is full once further molecules would each gain over 0.5 eV less than the first, on average. That is the least limit that we use.", "molecules": 2, "per_nm2": 1.7, "count_by_each_method_among_the_listed_coverages": {"r²SCAN+rVV10": 2, "rev-vdW-DF2": 3, "optB88-vdW": 3, "HSE06-D3(BJ)": 1, "ωB97M-V": 2}}, "values": [{"quantity": "the energy of adding the first molecule", "eV": {"r²SCAN+rVV10": -1.22, "rev-vdW-DF2": -1.0, "optB88-vdW": -1.2, "HSE06-D3(BJ)": -1.22, "ωB97M-V": -1.31}, "agreement": "The slab's 5 methods with dispersion agree on the sign, and span 0.31 eV, or 25% of r²SCAN+rVV10's value."}, {"quantity": "the mean energy of adding a molecule, up to the full layer", "eV": {"r²SCAN+rVV10": -0.97, "rev-vdW-DF2": -0.78, "optB88-vdW": -0.98, "HSE06-D3(BJ)": -0.96, "ωB97M-V": -1.06}, "agreement": "The slab's 5 methods with dispersion agree on the sign, and span 0.28 eV, or 29% of r²SCAN+rVV10's value."}], "desorption": {"about": "Rates are by transition-state theory, from each named method's energies on r²SCAN+rVV10's structures, with a value for each temperature. The spread is the range of the methods' logarithms. rev-vdW-DF2 and optB88-vdW are close kin, so their agreement shows little. Gases are ideal, with their translation, rigid rotation, symmetry number and spin. Calculated vibrations are r²SCAN+rVV10's harmonic ones, of the whole molecule and of the surface's light atoms that it engages. A small imaginary one counts as real, and any under 50 cm⁻¹ is raised to that. Every site is taken to cover 0.2 nm², to match the calculated one, to ignore its neighbours and to trap each molecule that strikes it while it's empty. Desorption follows from that by detailed balance. “At once” marks a constant over kT/h, about 10¹³ s⁻¹, where this theory fails and no spread is given. Tunnelling, other conformers and a weakly bound molecule's free gliding are left out, so the spread isn't the whole error. These are single steps on an ideal face, and not rates of growth. The rates below, of a molecule alone and from the full layer, both take the vibrations of a lone molecule on the clean face.", "celsius": [150, 250, 350, 450], "log10_per_second_alone": {"r²SCAN+rVV10": [4.4, 6.9, 8.5, 9.7], "rev-vdW-DF2": [7.0, 9.0, 10.3, 11.2], "optB88-vdW": [4.6, 7.1, 8.7, 9.8], "HSE06-D3(BJ)": [4.3, 6.8, 8.5, 9.6], "ωB97M-V": [3.3, 6.0, 7.8, 9.0], "spread": [3.7, 3.0, 2.5, 2.2]}}, "structure": {"about": "The full layer as r²SCAN+rVV10 relaxed it, in Å, without the hydrogens on carbon. The vacuum lies along +z.", "cell_in_the_plane": [[11.05, 0.0], [-0.3, 10.82]], "molecules": ["C 7.74 1.89 18.18; N 8.80 1.19 17.45; C 9.90 2.13 17.21; C 9.30 0.09 18.29", "C 6.96 7.30 18.82; N 7.96 6.63 17.97; C 9.28 7.22 18.27; C 8.01 5.21 18.32"], "atoms_of_the_face_that_they_are_bonded_to": "Hf 7.34 6.74 15.44; Hf 7.94 0.17 15.26"}, "notes_on_the_results": {"doubts": ["By r²SCAN+rVV10 this form wouldn't be taken up in 100 s at 100 Pa and then stay for a second, between 100 and 300 °C, so the layer may not form.", "The layer that we call full hides 46% of the face, not counting the face's own groups, and has an opening 5.9 Å wide. One more molecule can be added, and only our criterion on its energy stops the layer there."]}, "run_times": ["search for a layer's packing with the learned potential PET-MAD and D3(BJ), 4 runs (118 to 157 atoms): 374 to 481 s each on 32 vCPUs (AMD EPYC).", "r²SCAN+rVV10 relaxation, with the learned potential PET-MAD choosing the steps, 3 runs (105 to 118 atoms): 19 to 402 s each on 16 vCPUs (AMD EPYC, Intel Xeon).", "r²SCAN+rVV10 single point, with a search for lower electronic states, 6 runs (105 to 144 atoms): 99 to 164 s each on 16 vCPUs (AMD EPYC).", "anneals by molecular dynamics, and relaxations with a learned potential, and not DFT, 3 runs (118 to 144 atoms): 83 to 181 s each on one shared H100.", "r²SCAN+rVV10 start of a relaxation, with the learned potential PET-MAD choosing the steps, 13 runs (118 to 144 atoms): 42 to 149 s each on 16 vCPUs (AMD EPYC, Intel Xeon).", "r²SCAN+rVV10 relaxation of a molecule in the DFT code, with the learned potential PET-MAD choosing the steps (13 atoms): 50 s on 8 vCPUs (Intel Xeon).", "r²SCAN+rVV10 single point of a molecule in the DFT code, with a search for lower electronic states (13 atoms): 24 s on 8 vCPUs (AMD EPYC).", "search for a layer's weakest molecule with the learned potential PET-MAD and D3(BJ) (131 atoms): 63 s on 16 vCPUs (Intel Xeon).", "rev-vdW-DF2 single point, with a search for lower electronic states, 5 runs (105 to 144 atoms): 43 to 69 s each on 16 vCPUs (AMD EPYC, Intel Xeon).", "optB88-vdW single point, with a search for lower electronic states, 5 runs (105 to 144 atoms): 46 to 227 s each on 16 vCPUs (AMD EPYC, Intel Xeon).", "HSE06-D3(BJ) single point, with a search for lower electronic states (105 atoms): 22 s on one H200.", "ωB97M-V single point, with a search for lower electronic states (105 atoms): 39 s on one H200.", "HSE06-D3(BJ) single point, with a search for lower electronic states, 4 runs (118 to 144 atoms): 22 to 25 s each on one H100.", "ωB97M-V single point, with a search for lower electronic states, 4 runs (118 to 144 atoms): 41 to 47 s each on one H100.", "rev-vdW-DF2 single point of a molecule in the DFT code, with a search for lower electronic states (13 atoms): 60 s on 8 vCPUs (Intel Xeon).", "optB88-vdW single point of a molecule in the DFT code, with a search for lower electronic states (13 atoms): 54 s on 8 vCPUs (Intel Xeon).", "HSE06-D3(BJ) single point of a molecule in the DFT code, with a search for lower electronic states (13 atoms): 68 s on 8 vCPUs (Intel Xeon).", "ωB97M-V single point of a molecule in the DFT code, with a search for lower electronic states (13 atoms): 171 s on 8 vCPUs (Intel Xeon)."]}